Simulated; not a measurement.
{"formula": "BaAg2NiF6", "space_group": "P2_1/c", "property": "refractive index and optical absorption", "method": {"name": "r²SCAN+U by independent particles, moved to HSE06's gap, without excitons, local fields, phonons or spin–orbit coupling", "program": "dft", "known_error": "We have no test on magnets, and in our tests on 54 other crystals with direct gaps over 1.2 eV, it missed the refractive index measured below the gap by 3% on average."}, "notes": ["In a magnet one shift for all transitions is crude, and those within an ion's own shell, which colour many such crystals, are missing.", "The onsets share the error of HSE06's gap. In our tests on 44 magnetic insulators of 3d metals, HSE06 missed the measured gap, mostly an edge of absorption, by 0.7 eV on average, and was usually too wide.", "The remaining notes are on the crystal's structure and ground state.", "In our tests on five chlorides and bromides, the gap in r²SCAN with a U was up to 1.5 eV too narrow. We have tested no fluoride, whose gap may be several eV too narrow.", "r²SCAN+U can choose the wrong magnetic order, or give one to a crystal that really has none."], "caution": "The crystal's structure or ground state is in some doubt; see the notes after the results.", "values": {"refractive_index_at_long_wavelengths": 1.63, "electronic_permittivity": 2.65, "refractive_index_at_589_nm": 1.64, "refractive_index_at_589_nm_by_polarisation": {"at 17° from c": 1.64, "at 16° from a": 1.65, "along b": 1.65}, "birefringence_at_long_wavelengths": 0.011, "birefringence_at_589_nm": 0.013, "abbe_number": 54, "onset_of_direct_absorption_at_1_per_μm_eV": 4.88, "onset_above_band_gap_eV": 0.88, "onset_of_direct_absorption_at_10_per_μm_eV": 6.6, "direct_absorption_at_589_nm_per_μm": 0, "efficiency_of_an_ideal_solar_cell_0.5_μm_thick_by_direct_absorption_percent": 0.0}, "structure": {"cell": {"a": 5.847, "b": 6.128, "c": 10.158, "beta": 123.03}, "sites": [["Ag", "4e", 0.2766, 0.0671, 0.7528], ["Ba", "2a", 0, 0, 0], ["Ni", "2d", 0.5, 0, 0.5], ["F", "4e", 0.1511, 0.0819, 0.2907], ["F", "4e", 0.2903, 0.6601, 0.0697], ["F", "4e", 0.4413, 0.2234, 0.0861]], "relaxed_in": "r²SCAN+U (U = 2.4 eV on Ni)", "starting_structure": "a calculated one from the Alexandria database"}, "ground_state": {"method": "r²SCAN+U", "program": "dft", "energy_above_hull_meV_per_atom": 77, "magnetic_order": "ferromagnetic", "kind_of_order_is_decided_in_this_method": false}, "notes_on_the_results": {"notes": ["Every transition is moved up by 1.36 eV, which makes the least direct gap 4.02 eV, as in HSE06. That is also its band gap, to within 0.02 eV.", "The transition across r²SCAN+U's least direct gap, at Γ, is forbidden or nearly so: its Kane energy 2|p|²/m is under 0.01 eV. The first transition at that point whose mean Kane energy is 1 eV or more lies 2.56 eV higher.", "Direct absorption that is under 1 per μm, but can still matter in a thick piece, begins at the least direct gap of 4.02 eV.", "Some polarisation reaches 1 per μm at 4.77 eV, and at 5.03 eV all of them do, a spread of 0.25 eV. The first polarisation lies at 3° from a and the last nearly perpendicular to the ab plane, 89° apart.", "Up to 11 eV, the mean ε₂, smoothed by 0.1 eV, has a peak of 2.6 at 8.9 eV.", "The remaining notes are on the crystal's structure and ground state.", "The magnetic order is undecided, since the lowest states are too close to rank with confidence."]}, "run_times": {"this_property": ["HSE06 single point with band energies (20 atoms, 24 k-points, bands at 4 k-points, spin-polarised): 50 s on 16 vCPUs (AMD EPYC).", "r²SCAN+U single point with independent-particle optics (20 atoms, 126 k-points, 194 bands, k·p interpolation between the k-points, spin-polarised): 99 s on 16 vCPUs (AMD EPYC).", "r²SCAN+U single point with independent-particle optics (20 atoms, 126 k-points, 1 k-point for the optics, 53 empty bands, spin-polarised): 69 s on 16 vCPUs (AMD EPYC).", "Together these used 58 vCPU-minutes."]}}